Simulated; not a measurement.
{"formula": "KTlSnTe2", "space_group": "C2/m", "property": "orbital make-up of the electronic states", "method": {"name": "r²SCAN+rVV10, with Löwdin's projections of the states", "program": "our DFT code", "known_error": "In our tests on 61 crystals, our DFT code and VASP agreed within 0.05 eV on a centre and 1 point on a share nine times in ten, but another choice of orbitals often changes a share by 10 to 60% of itself, and typically moves a centre by 0.1 eV, or by 0.3 for an early metal's d and 0.7 for a metal's p."}, "notes": ["Our DFT code projects the states on free atoms' orbitals, made orthogonal by Löwdin's method, and our own script averages over energy, so counts and shares are approximate.", "A shell's centre is the mean energy of the middle 80% of its filled states, over all its element's atoms, and its marks are the means around their 10% and 90% points. Its count includes its share of the bonds, so a formally empty shell has one too.", "Energies are from the valence-band top, and states are counted down to −17 eV. A shell may have gaps between its marks, so its centre is a mean and needn't be a level. Weight in a distant band can pull a mark far out, and the centre too.", "The shares of the highest filled and the lowest empty state are means over any states that are degenerate with them. Those within 0.3 eV can differ, since a flatter band nearby can outweigh that state.", "The rest of the states lies in shells that aren't named, such as most elements' outer s, or in no orbital, as between the atoms. Most metals' empty p shells aren't projected on, so their neighbours' counts and shares take in part of that weight.", "These states are calculated without spin–orbit coupling, which would split Sn 5p, Te 5p and Tl 6p."], "caution": "The crystal's structure or ground state is in some doubt; see the notes after the results.", "values": {"filled_shells": {"K 3p": {"electrons_per_atom": 6.0, "centre_eV": -14.74, "lower_mark_eV": -14.8, "upper_mark_eV": -14.7}, "Tl 6s": {"electrons_per_atom": 1.9, "centre_eV": -5.5, "lower_mark_eV": -6.7, "upper_mark_eV": -1.7}, "Tl 6p": {"electrons_per_atom": 1.2, "centre_eV": null, "lower_mark_eV": null, "upper_mark_eV": -1.1}, "Sn 5s": {"electrons_per_atom": 1.8, "centre_eV": -6.39, "lower_mark_eV": -9.6, "upper_mark_eV": -0.9}, "Sn 5p": {"electrons_per_atom": 2.0, "centre_eV": null, "lower_mark_eV": null, "upper_mark_eV": -1.4}, "Te 5s": {"electrons_per_atom": 1.8, "centre_eV": -11.03, "lower_mark_eV": -11.9, "upper_mark_eV": -8.2}, "Te 5p": {"electrons_per_atom": 4.5, "centre_eV": -2.32, "lower_mark_eV": -5.1, "upper_mark_eV": -0.9}}, "shares_within_0.3_eV_of_the_valence_band_top_percent": {"Te 5p": 65, "Sn 5s": 16, "Sn 5p": 7, "Tl 6p": 4, "Tl 6s": 3, "Te 5s": 1, "the rest": 3}, "shares_within_0.3_eV_of_the_conduction_band_bottom_percent": {"Sn 5p": 63, "Tl 6p": 15, "Te 5p": 8, "Te 5s": 6, "Sn 5s": 1, "the rest": 7}, "shares_of_the_highest_filled_state_percent": {"Te 5p": 68, "Sn 5s": 16, "Sn 5p": 7, "Tl 6s": 5, "Tl 6p": 2, "the rest": 3}, "shares_of_the_lowest_empty_state_percent": {"Sn 5p": 64, "Tl 6p": 17, "Te 5s": 7, "Te 5p": 5, "Sn 5s": 1, "the rest": 6}}, "structure": {"cell": {"a": 16.708, "b": 5.36, "c": 9.326, "beta": 116.15}, "sites": [["K", "4i", 0.1173, 0, 0.2998], ["Tl", "4i", 0.2622, 0, 0.8009], ["Sn", "4i", 0.4482, 0, 0.2494], ["Te", "4i", 0.1205, 0, 0.928], ["Te", "4i", 0.3545, 0, 0.442]], "relaxed_in": "r²SCAN+rVV10", "starting_structure": "a calculated one from the Alexandria database"}, "ground_state": {"method": "r²SCAN+rVV10", "program": "our DFT code", "energy_above_hull_meV_per_atom": 92, "magnetic_order": "none"}, "notes_on_the_results": {"notes": ["Part of Tl 6p lies far down, among the s bands, which pull its lower mark down to −11.2 eV, and can pull its centre too, which comes out at −3.41 eV, so neither is given as a value.", "Part of Sn 5p lies far down, among the s bands, which pull its lower mark down to −9.4 eV, and can pull its centre too, which comes out at −3.39 eV, so neither is given as a value.", "The highest energy at which K 3p holds most of the states is −14.68 eV, and the next band begins 2.60 eV above that.", "The remaining notes are on the crystal's structure and ground state.", "In r²SCAN+rVV10, a gap as narrow as this crystal's is often half the real one, or less."]}, "run_times": {"this_property": ["Our DFT code, r²SCAN+rVV10 single point with density of states (10 atoms, 144 k-points, 847-point k-mesh for the density of states): 1.7 min on 16 vCPUs (Intel Xeon)."]}}